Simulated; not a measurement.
{"title": "The resistivity that dilute N adds to PdSi", "method": "Plane-wave PAW DFT in our DFT code, at 570 eV with a Fermi–Dirac smearing of 0.1 eV. In a small cell of 64 sites, r²SCAN relaxed each defect from one or more shaken starts with no symmetry, and the lowest end was searched for lower electronic and magnetic states in each functional but LAK, which is run without spin, and only where r²SCAN finds no moment. A moment that gains under 0.01 eV is dropped. That form, and up to two within 0.2 eV of it, were then relaxed with their symmetry held in a large cell of 192 sites at the crystal's own lattice, which chose between them. The resistivity is that of a lone defect in the infinite metal, to all orders in the large cell's self-consistent potential (on 3×3×3 k-points), and is averaged over its equivalent sites and orientations. One at.% is one defect for each 100 of the crystal's atoms. At the Si site, a separate search in that small cell began with the guest in holes beside the empty site, or in the place of an unlike neighbour that had moved onto it. A few of its lowest new ends were further starts, and were ranked in the large cell too. One is taken if it's lower by about 0.02 eV or more. At the Si site, a lower form of another sort, with the guest well off that site or a host atom off its own, is given separately, as a pair. Its gain is from the final runs, while the energies of the next lowest ends are the relaxations', so the two can differ. PBEsol, RPBE and LAK take the same structure, scaled to their own volume of the crystal. It's the cold, dilute limit, with no phonons, clusters or Kondo effect, and with no spin–orbit coupling unless that is named.", "our tests": "In our r²SCAN tests on about ten symmetric defects in six good metals, a denser mesh or a smearing of 0.04 eV changed the resistivity by at most 2%, and a cell of half the size by at most 4% (or 5% for one very weak scatterer). On 28 impurities' places, about twice as many fresh starts of the same kinds found nothing lower by more than about 0.01 eV, but other kinds of start often did. The functionals' spread is no bound on the error. Every guest between the sites also had a separate search, which began with it in a host atom's place. That found a lower form for about one in twelve, all in compounds, and their records give that form or tell of it. About half of all the guests between the sites also had a wider search in VASP, which led to a form lower than ours for about 4% of them, so some of the rest probably have one too. Where H, B, C, N, O, F, P, S, Cl or Ar stands for a host atom, it was also searched from farther off that site. That found a lower form or pair at about one site in five, as their records say. Other guests had that search only in a few roomy hosts. About 600 of the searched sites also had a wider search in VASP, which led to a still lower form or pair at about 4% of them, so some of the rest probably have one too.", "lab check": "This method passed its lab check on elemental metals. The main method differed from the measured residual resistivities of 67 solutes and vacancies, in 12 elemental metals, by 30% on average, where our limit for passing is 35%. The 6 vacancies were off by a factor of 1.6 on average (5 too high), and the 12 solutes in cobalt by a factor of 1.6 on average (11 too low). The worst was a magnetic solute, too low by a factor of 4.9 in r²SCAN, but within a quarter in three other functionals. The main method differed from 6 less certain values, among them Ru's only two, by a factor of 2.3 on average. We found no measurement for Rh, Ir or a compound.", "host": {"formula": "PdSi", "structure": "MnP type", "space group": "Pnma (62)", "a, b and c in r²SCAN, Å": [5.583, 3.447, 6.136]}, "defects": [{"defect": "N between the sites", "the added resistivity in the dilute limit, in µΩ·cm per at.%, as a mean over directions": {"r²SCAN": 28.1, "PBEsol": 28.2, "RPBE": 29.1, "LAK": 28.5}, "the methods' range, as % of their mean": 4, "that resistivity along each axis, in r²SCAN": {"a": 21.2, "b": 29.0, "c": 34.1}, "that resistivity from the small cell, in r²SCAN": {"relaxed": 27.8}, "the relaxed defect, in r²SCAN": {"nearest atoms' distances from it, Å (and those of their sites in the perfect crystal)": ["1 Si at 1.73 (1.34)", "2 Si at 1.78 (1.92)", "1 Pd at 2.15 (1.67)"], "largest move of a host atom, Å": 0.52, "swelling of the crystal at a fixed number of sites, Å³, from the stress": 10.3, "Bader charge, e": -2.29, "host atoms' median Bader charges, e": {"Si": 0.62, "Pd": -0.62}}, "search": {"starts": 7, "of which ended in this form": 3, "next lowest ends, in r²SCAN": [{"eV higher, in the small cell": 0.63, "nearest atoms": {"Si": 3, "Pd": 1}, "shortest distance, Å": 1.75}, {"eV higher, in the small cell": 1.19, "nearest atoms": {"Si": 2}, "shortest distance, Å": 1.71}, {"eV higher, in the small cell": 1.45, "nearest atoms": {"Si": 2, "Pd": 2}, "shortest distance, Å": 1.71}]}}, {"defect": "N off the middle of the Si site", "the added resistivity in the dilute limit, in µΩ·cm per at.%, as a mean over directions": {"r²SCAN": 34.7, "PBEsol": 33.9, "RPBE": 34.8, "LAK": 35.6}, "the methods' range, as % of their mean": 5, "that resistivity along each axis, in r²SCAN": {"a": 21.3, "b": 37.4, "c": 45.4}, "that resistivity from the small cell, in r²SCAN": {"relaxed": 35.7, "with the host's atoms left on their sites": 31.4}, "the relaxed defect, in r²SCAN": {"nearest atoms' distances from it, Å (and those of their sites in the perfect crystal)": ["2 Si at 1.74 (2.04)", "1 Pd at 2.15 (1.84)"], "largest move of a host atom, Å": 0.34, "distance from the site's middle, Å": 1.06, "swelling of the crystal at a fixed number of sites, Å³, from the stress": 0.4, "Bader charge, e": -1.93, "host atoms' median Bader charges, e": {"Si": 0.62, "Pd": -0.62}}, "search": {"starts": 7, "of which ended in this form": 5, "next lowest ends, in r²SCAN": [{"eV higher, in the small cell": 0.81, "nearest atoms": {"Si": 2, "Pd": 1}, "shortest distance, Å": 1.75}, {"eV higher, in the small cell": 1.8, "nearest atoms": {"Pd": 3}, "shortest distance, Å": 2.1}]}, "doubts": ["Some of these results are doubtful; see the notes after them."], "notes_on_the_results": {"doubts": ["In r²SCAN it's only metastable, since the same atoms are 0.59 eV lower as a pair: N near the Si site, with its atom gone and one or more others displaced."]}}, {"defect": "N bound to a vacancy on the Pd site", "the added resistivity in the dilute limit, in µΩ·cm per at.%, as a mean over directions": {"r²SCAN": 28.6, "PBEsol": 28.7, "RPBE": 29.7, "LAK": 29.1}, "the methods' range, as % of their mean": 4, "that resistivity along each axis, in r²SCAN": {"a": 21.1, "b": 30.6, "c": 34.1}, "that resistivity from the small cell, in r²SCAN": {"relaxed": 27.9, "with the host's atoms left on their sites": 26.5}, "the relaxed defect, in r²SCAN": {"nearest atoms' distances from it, Å (and those of their sites in the perfect crystal)": ["1 Si at 1.73 (1.46)", "2 Si at 1.75 (1.95)"], "largest move of a host atom, Å": 0.26, "distance from the site's middle, Å": 1.33, "swelling of the crystal at a fixed number of sites, Å³, from the stress": -1.1, "Bader charge, e": -2.36, "host atoms' median Bader charges, e": {"Si": 0.62, "Pd": -0.62}}, "search": {"starts": 11, "of which ended in this form": 1, "next lowest ends, in r²SCAN": [{"eV higher, in the large cell": 0.14, "nearest atoms": {"Si": 4}, "shortest distance, Å": 1.81}, {"eV higher, in the small cell": 0.72, "nearest atoms": {"Si": 4}, "shortest distance, Å": 1.82}, {"eV higher, in the small cell": 0.83, "nearest atoms": {"Si": 3, "Pd": 1}, "shortest distance, Å": 1.77}]}}], "lower pairs": [{"defect": "N near the Si site, with its atom gone and one or more others displaced", "the added resistivity in the dilute limit, in µΩ·cm per at.%, as a mean over directions": {"r²SCAN": 46.2, "PBEsol": 45.9, "RPBE": 47.7, "LAK": 47.6}, "the methods' range, as % of their mean": 4, "its energy less that of N off the middle of the Si site, which has the same atoms, eV": {"r²SCAN": -0.59, "PBEsol": -0.69, "RPBE": -0.5}, "that resistivity along each axis, in r²SCAN": {"a": 33.3, "b": 50.8, "c": 54.7}, "that resistivity from the small cell, in r²SCAN": {"relaxed": 48.8}, "the relaxed defect, in r²SCAN": {"nearest atoms' distances from it, Å (and those of their sites in the perfect crystal)": ["1 Si at 1.80 (1.56)", "1 Si at 1.84 (1.83)", "1 Si at 1.85 (2.09)", "1 Si at 1.85 (3.13)"], "largest move of a host atom, Å": 2.2, "distance from the site's middle, Å": 3.31, "its distance from the nearest site, which is Pd's, Å": 1.22, "host atoms that moved over 1 Å": ["Si by 1.55 Å, to 1.05 Å from the nearest site, which is Pd's", "Pd by 2.20 Å, to 0.33 Å from the nearest site, which is Si's"], "swelling of the crystal at a fixed number of sites, Å³, from the stress": -0.3, "Bader charge, e": -2.48, "host atoms' median Bader charges, e": {"Si": 0.63, "Pd": -0.62}}, "search": {"starts": 9, "of which ended in this form": 1, "next lowest ends, in r²SCAN": [{"eV higher, in the large cell": 0.18, "nearest atoms": {"Si": 3}, "shortest distance, Å": 1.74}, {"eV higher, in the large cell": 0.56, "nearest atoms": {"Si": 2, "Pd": 1}, "shortest distance, Å": 1.74}]}, "doubts": ["Some of these results are doubtful; see the notes after them."], "notes_on_the_results": {"doubts": ["A host atom has moved 2.20 Å from its site, so the method is less reliable for it.", "Even the large cell's outer half moves by 0.03 Å (rms), where under 0.01 is usual, so the defect's resistivity and energy may depend on the cell."]}}], "where it sits": {"about": "Each place's energy over the lowest one's, in eV, with any host atom that it replaces returned to the crystal. Vibrations are left out, and this doesn't say how much dissolves. Those of the lower pairs that have a displaced host atom are left out of all this, and can be the lowest near a bound. The energies depend on the host's chemical potentials, and are given at the two outer bounds, where one of its own point defects costs nothing. A compound that forms a second phase first can stop an eV or more short of either. A functional is left out if those defects lack it, or if in it they would form by themselves. A place that is lowest at both bounds is lowest at any composition, and otherwise these don't settle it.", "at the bound that is rich in Pd": {"between the sites": {"r²SCAN": 0.16, "PBEsol": 0.02, "RPBE": 0.13}, "off the middle of the Si site": {"r²SCAN": 0.34, "PBEsol": 0.34, "RPBE": 0.29}, "bound to a vacancy on the Pd site": {"r²SCAN": 0.0, "PBEsol": 0.0, "RPBE": 0.0}}, "at the bound that is rich in Si": {"between the sites": {"r²SCAN": 1.68, "PBEsol": 1.62, "RPBE": 1.48}, "off the middle of the Si site": {"r²SCAN": 3.36, "PBEsol": 3.54, "RPBE": 2.98}, "bound to a vacancy on the Pd site": {"r²SCAN": 0.0, "PBEsol": 0.0, "RPBE": 0.0}}, "halfway between those": {"between the sites": {"r²SCAN": 0.92, "PBEsol": 0.82, "RPBE": 0.81}, "off the middle of the Si site": {"r²SCAN": 1.85, "PBEsol": 1.94, "RPBE": 1.63}, "bound to a vacancy on the Pd site": {"r²SCAN": 0.0, "PBEsol": 0.0, "RPBE": 0.0}}}, "series": ["The resistivity of N between the sites in conductors for wiring", "The resistivity of foreign atoms between the sites of PdSi", "The resistivity of N in place of an atom in conductors for wiring", "The resistivity of foreign atoms on the Si site of PdSi", "The resistivity of foreign atoms on the Pd site of PdSi", "The resistivity of N paired with a vacancy or a displaced atom in conductors for wiring"], "structures, in r²SCAN": {"crystal": {"primitive vectors, Å": [[0.0, -3.4474, 0.0], [-5.5831, 0.0, 0.0], [0.0, 0.0, -6.136]], "atoms, Å": ["Si -4.6011 -2.5855 -2.626", "Si -0.982 -0.8618 -3.51", "Si -1.8096 -2.5855 -0.442", "Si -3.7735 -0.8618 -5.6939", "Pd -5.5667 -2.5855 -4.9632", "Pd -0.0164 -0.8618 -1.1728", "Pd -2.7752 -2.5855 -4.2407", "Pd -2.8079 -0.8618 -1.8952"], "supercell, in primitive vectors": [[-3, 2, 0], [-3, -2, 0], [-3, 0, 2]]}, "N between the sites": {"place in the crystal, Å": [-2.62, -0.862, -6.373], "nearest atoms, from there": ["N 0 0 0", "Si -1.408 0 1.01", "Si 0.84 1.562 -0.131", "Si 0.84 -1.562 -0.131", "Pd -0.444 0 -2.108", "Pd -0.172 1.828 2.266", "Pd -0.172 -1.828 2.266", "Pd 2.781 0 -0.953", "Pd -3.079 0 -0.945", "Si 1.631 0 2.895", "Pd 2.651 1.71 1.437", "Pd 2.651 -1.71 1.437", "Si 1.647 0 -3.233", "Si -1.113 -3.395 0.649", "Si -1.113 3.395 0.649", "Si -2.04 1.742 -2.452", "Si -2.04 -1.742 -2.452", "Pd -0.178 3.294 -1.645", "Pd -0.178 -3.294 -1.645", "Pd -2.954 1.775 1.42", "Pd -2.954 -1.775 1.42", "Pd 2.616 3.404 -0.949", "Pd 2.616 -3.404 -0.949", "Pd -0.167 1.791 -4.126", "Pd -0.167 -1.791 -4.126", "Pd -0.187 0 4.51", "Si 4.499 0 0.712"]}, "N off the middle of the Si site": {"place in the crystal, Å": [-4.601, -2.586, -2.626], "nearest atoms, from there": ["N -0.935 0 -0.498", "Si -1.809 1.49 -0.696", "Si -1.809 -1.49 -0.696", "Pd 1.878 0 -1.707", "Pd -1.067 1.791 1.632", "Pd -1.067 -1.791 1.632", "Pd 1.814 -1.782 0.77", "Pd 1.814 1.782 0.77", "Pd -0.897 0 -2.651", "Si -0.028 -3.329 0.022", "Si -0.028 3.329 0.022", "Si 2.745 0 2.135", "Si -2.775 0 2.244", "Si 0.84 1.698 3.066", "Si 0.84 -1.698 3.066", "Si 0.831 -1.699 -3.124", "Si 0.831 1.699 -3.124", "Pd -0.957 0 3.863", "Si 3.598 -1.685 -0.881", "Si 3.598 1.685 -0.881", "Pd -0.975 -3.29 -2.306", "Pd -0.975 3.29 -2.306", "Pd 1.809 -3.379 -1.614", "Pd 1.809 3.379 -1.614", "Pd -3.812 0 -1.665", "Pd -3.784 1.689 0.741", "Pd -3.784 -1.689 0.741"]}, "N bound to a vacancy on the Pd site": {"place in the crystal, Å": [-5.567, -2.586, -4.963], "nearest atoms, from there": ["N -0.092 0 1.324", "Si -1.002 1.497 1.388", "Si -1.002 -1.497 1.388", "Si -1.77 0 -1.532", "Si 1.802 -1.673 -0.726", "Si 1.802 1.673 -0.726", "Si 1.16 0 2.514", "Pd -0.032 -1.628 -2.338", "Pd -0.032 1.628 -2.338", "Pd 2.907 0 0.692", "Pd -2.944 0 0.652", "Pd -0.008 -3.281 0.012", "Pd -0.008 3.281 0.012", "Si 0.991 0 -3.817", "Si 3.792 0 -1.624", "Si -1.81 -3.387 -1.618", "Si -1.81 3.387 -1.618", "Si 0.932 -3.402 2.311", "Si 0.932 3.402 2.311", "Pd -0.004 1.771 3.858", "Pd -0.004 -1.771 3.858", "Si -3.831 1.738 -0.764", "Si -3.831 -1.738 -0.764", "Pd -2.791 1.696 3.044", "Pd -2.791 -1.696 3.044"]}, "N near the Si site, with its atom gone and one or more others displaced": {"place of the site that lost its atom, Å": [-4.601, -2.586, -2.626], "nearest atoms, from there": ["Pd 0.076 0.154 -0.287", "Si -1.866 -1.609 -0.738", "Si -1.876 1.562 -0.85", "Pd -1.063 -1.786 1.562", "Pd 1.833 -1.748 0.784", "Pd -1.089 1.838 1.585", "Pd 1.874 1.821 0.829", "Pd -1.281 -0.223 -2.531", "Si 0.589 1.282 -2.533", "Si 2.547 -0.669 -1.241", "N 1.73 -0.148 -2.819", "Si -0.005 3.34 0.013", "Si 0.021 -3.354 0.021", "Si -2.751 0.013 2.177", "Si 2.806 -0.01 2.148", "Si 0.825 -1.711 3.047", "Si 0.806 1.715 3.07", "Si 0.767 -1.672 -3.19", "Pd -0.964 0.005 3.83", "Pd 1.813 3.252 -1.632", "Si 3.635 1.676 -0.849", "Pd 1.824 -3.299 -1.644", "Pd -0.989 -3.325 -2.318", "Pd -3.87 0.015 -1.637", "Pd -3.798 -1.707 0.733", "Pd -3.801 1.711 0.721", "Pd -0.987 3.466 -2.303", "Si 2.925 0.003 -4.155", "Pd 4.711 -0.011 -2.289", "Pd 1.842 1.729 -5.494", "Pd 1.803 -1.775 -5.497"]}}, "run_times": ["r²SCAN relaxation of the perfect crystal in our DFT code (8 atoms): 34 s on 8 vCPUs (AMD EPYC).", "r²SCAN relaxations from several starts, without symmetry, in our DFT code, 5 runs (64 to 65 atoms): 271 to 3,330 s each on 16 vCPUs (AMD EPYC, Intel Xeon, Intel Xeon 6975P-C).", "r²SCAN search for lower electronic states in our DFT code, 4 runs (64 to 65 atoms): 574 to 777 s each on 16 vCPUs (AMD EPYC 9755, Intel Xeon, Intel Xeon 6975P-C).", "PBEsol stresses of the perfect crystal, for its volume, in our DFT code (8 atoms): 67 s on 8 vCPUs (Intel Xeon).", "PBEsol search for lower electronic states in our DFT code, 4 runs (64 to 65 atoms): 159 to 620 s each on 16 vCPUs (AMD EPYC, Intel Xeon, Intel Xeon 6975P-C).", "RPBE stresses of the perfect crystal, for its volume, in our DFT code (8 atoms): 67 s on 8 vCPUs (Intel Xeon).", "RPBE search for lower electronic states in our DFT code, 4 runs (64 to 65 atoms): 215 to 544 s each on 16 vCPUs (AMD EPYC, Intel Xeon).", "r²SCAN relaxation in our DFT code, 4 runs (192 to 193 atoms): 612 to 935 s each on 16 vCPUs (AMD EPYC 9755, Intel Xeon).", "r²SCAN residual resistivity in our DFT code, 9 runs (64 to 193 atoms): 141 to 1,009 s each on 16 vCPUs (Intel Xeon, Intel Xeon 6975P-C, Intel Xeon Platinum 8488C).", "PBEsol residual resistivity in our DFT code, 3 runs (192 to 193 atoms): 364 to 812 s each on 16 vCPUs (AMD EPYC, AMD EPYC 9755, Intel Xeon 6975P-C).", "RPBE residual resistivity in our DFT code, 3 runs (192 to 193 atoms): 303 to 1,143 s each on 16 vCPUs (AMD EPYC, Intel Xeon, Intel Xeon 6975P-C).", "LAK stresses of the perfect crystal, for its volume, in our DFT code (8 atoms): 85 s on 8 vCPUs (AMD EPYC).", "LAK residual resistivity in our DFT code, in which at least one calculation stopped for want of memory, 4 runs: 501 to 799 s each on 16 vCPUs (AMD EPYC, Intel Xeon 6975P-C, Intel Xeon Platinum 8488C).", "LAK residual resistivity in our DFT code, 4 runs (192 to 193 atoms): 27 to 43 s each on one H100.", "r²SCAN single point on the perfect supercell in our DFT code, 2 runs (64 to 192 atoms): 23 to 65 s each on 16 vCPUs (AMD EPYC).", "PBEsol single point on the perfect supercell in our DFT code (192 atoms): 40 s on 16 vCPUs (AMD EPYC).", "RPBE single point on the perfect supercell in our DFT code (192 atoms): 39 s on 16 vCPUs (AMD EPYC).", "r²SCAN stresses of the perfect crystal, for its volume, in our DFT code (8 atoms): 58 s on 8 vCPUs (AMD EPYC).", "r²SCAN relaxation in our DFT code, in which at least one calculation stopped for want of memory, 2 runs: 684 to 914 s each on 16 vCPUs (AMD EPYC).", "r²SCAN relaxation in our DFT code, 2 runs (192 atoms): 31 to 36 s each on one H100.", "r²SCAN residual resistivity in our DFT code, in which at least one calculation stopped for want of memory: 1,199 s on 16 vCPUs (Intel Xeon).", "r²SCAN residual resistivity in our DFT code (192 atoms): 31 s on one H100.", "PBEsol residual resistivity in our DFT code, in which at least one calculation stopped for want of memory: 393 s on 16 vCPUs (Intel Xeon).", "PBEsol residual resistivity in our DFT code (192 atoms): 30 s on one H100.", "RPBE residual resistivity in our DFT code, in which at least one calculation stopped for want of memory: 375 s on 16 vCPUs (Intel Xeon).", "RPBE residual resistivity in our DFT code (192 atoms): 23 s on one H100."]}